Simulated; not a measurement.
{"material": "amorphous Pr₀.₅Si₀.₅O₁.₀₇N₀.₄₆ on GaN", "family": "amorphous insulators on GaN and silicon carbide", "design": {"channel": "GaN", "host": "Si", "guest": "Pr", "share": 0.5, "nitrogen": 0.3}, "what": "one cell of amorphous Pr₀.₅Si₀.₅O₁.₀₇N₀.₄₆", "formula": "Pr21N19O45Si21", "method": "Quenched from the melt with the learned potential PET-MAD, which also gave the vibrations, and relaxed with its cell in r²SCAN (our DFT code). The gap with vibrations is from one snapshot, so its difference from the gap at rest is noisy. A gap is at Γ. It passes over one filled level for every 20 anions, and up to as many empty ones that are spread over fewer than ten atoms. The optical permittivity is from r²SCAN in VASP.", "check_against_measurements": {"summary": "Barriers for holes were compared with 18 photoemission values from three groups, mostly of simple oxides on GaN. A change of insulator within one group's values was 0.63 eV off, against 1.03 eV for predicting no change, but among the metal oxides alone it was hardly better than predicting no change. Barriers for electrons failed the same check (1.6 eV off, no better than no change), and oxynitrides, the interface's own dipole and the other properties are unchecked.", "properties": {"barrier for holes": {"bar": "missed, with an error in a change of 0.63 eV, where 0.5 was allowed and predicting no change gives 1.03", "least_change_taken_as_resolved": "0.65 eV"}}, "failed": {"barrier for electrons": "an error in a change of 1.63 eV, against a bar of 0.50 and 1.60 for predicting no change"}}, "known_limit": "Against 12 measured cases on GaN and SiC, ten of this method's conduction edges were within about 0.8 eV, as often high as low. MgO's was about 3 eV too low, and that of an oxide of Al and Ti 1.5 eV too high. So a change in the barrier for electrons between insulators was no better than predicting none. Where our DFT code holds a lanthanide's 4f shell in the core, it uses pslibrary's PAW files with an added f projector. That projector was set by agreement with VASP, so a repeat in VASP isn't wholly independent.", "caveats": ["The learned potential treated Pr as La. DFT has Pr with its 4f shell in the core, so the edges leave out any 4f levels.", "By our own rule, a cell is partly crystallised if its cations' strongest Bragg peak is over half a perfect crystal's. Glassy ones have 0.15 to 0.4 of it, and some lie between.", "The hybrid's gaps of these glasses can miss those of real films by about 2 eV either way. Silica's is 9.9 eV against a measured 8.9 (Afanas'ev and Stesmans, 2000), and MgO's barriers on GaN are 2.3 eV for holes and 0.1 for electrons, against a measured 1.2 and 2.8 (Supardan and colleagues, 2019)."], "quench_ps": 13.8, "partly_crystallised": false, "density_g_cm3": 5.046, "optical_permittivity_zz": 3.935, "gap_ev": {"r2scan": 3.639, "hse06": 4.468, "dielectric_dependent_pbe0": 5.237, "dielectric_dependent_pbe0_with_vibrations": 5.166}, "cations": {"Pr": {"anions_around": 7.143, "median_bond_angstrom": 2.54}, "Si": {"anions_around": 4.0, "median_bond_angstrom": 1.668}}, "largest_force_left_ev_angstrom": 0.042, "structure_from_learned_potential": {"lattice_angstrom": [[11.517, 0.0, 0.0], [0.0, 11.517, 0.0], [0.0, 0.0, 11.517]], "sites_fractional": [["O", 0.4358, 0.727, 0.5051], ["Si", 0.9038, 0.1901, 0.3753], ["O", 0.8636, 0.2371, 0.6795], ["O", 0.7585, 0.5119, 0.9269], ["Pr", 0.6649, 0.0378, 0.3337], ["Pr", 0.1592, 0.0181, 0.8768], ["Pr", 0.0229, 0.6734, 0.6126], ["Pr", 0.6115, 0.3526, 0.4539], ["Pr", 0.2023, 0.0961, 0.4921], ["Pr", 0.0307, 0.9986, 0.1556], ["O", 0.0265, 0.2393, 0.4368], ["O", 0.6739, 0.4388, 0.6481], ["O", 0.0443, 0.524, 0.8508], ["O", 0.7416, 0.6275, 0.5237], ["O", 0.1851, 0.8042, 0.5285], ["O", 0.5598, 0.2976, 0.938], ["O", 0.5119, 0.0212, 0.7141], ["Pr", 0.4727, 0.381, 0.7427], ["O", 0.2236, 0.4046, 0.4064], ["O", 0.1219, 0.1516, 0.0359], ["O", 0.8094, 0.3901, 0.1532], ["N", 0.9106, 0.266, 0.9895], ["O", 0.4786, 0.5735, 0.8055], ["Pr", 0.7653, 0.3081, 0.8326], ["O", 0.6331, 0.713, 0.9209], ["N", 0.1275, 0.3782, 0.0143], ["O", 0.9689, 0.6898, 0.1628], ["O", 0.2284, 0.5841, 0.9527], ["N", 0.8797, 0.0562, 0.4334], ["N", 0.5635, 0.5023, 0.3167], ["N", 0.9394, 0.1975, 0.2287], ["O", 0.97, 0.9356, 0.8761], ["Si", 0.3462, 0.6051, 0.0355], ["Si", 0.3833, 0.0381, 0.7723], ["Si", 0.6063, 0.6383, 0.2778], ["Si", 0.5007, 0.7002, 0.8687], ["O", 0.1314, 0.6949, 0.3433], ["N", 0.8829, 0.8175, 0.485], ["O", 0.3642, 0.329, 0.2123], ["Si", 0.8415, 0.8749, 0.8771], ["O", 0.4222, 0.1258, 0.1333], ["Pr", 0.1328, 0.3148, 0.2498], ["Si", 0.6135, 0.1116, 0.675], ["O", 0.5652, 0.2325, 0.6269], ["N", 0.0768, 0.9314, 0.3569], ["O", 0.0738, 0.9792, 0.6238], ["O", 0.8645, 0.9163, 0.2579], ["Si", 0.1777, 0.8272, 0.3819], ["Pr", 0.6084, 0.4285, 0.1057], ["O", 0.5355, 0.911, 0.4283], ["Si", 0.0568, 0.2562, 0.9591], ["Si", 0.4398, 0.8139, 0.3923], ["Pr", 0.6044, 0.071, 0.9996], ["N", 0.0921, 0.2292, 0.8144], ["O", 0.275, 0.1527, 0.3145], ["Si", 0.0216, 0.6288, 0.2791], ["Si", 0.9285, 0.9242, 0.3895], ["O", 0.512, 0.1942, 0.3402], ["Pr", 0.6188, 0.8333, 0.6143], ["N", 0.2667, 0.4002, 0.8156], ["N", 0.2151, 0.2828, 0.6074], ["Si", 0.7499, 0.6451, 0.8786], ["Si", 0.2269, 0.2676, 0.7565], ["O", 0.691, 0.1241, 0.7933], ["N", 0.312, 0.8636, 0.3398], ["N", 0.8615, 0.7305, 0.9227], ["Si", 0.7585, 0.5482, 0.6389], ["Pr", 0.0837, 0.7411, 0.9433], ["O", 0.8932, 0.5134, 0.6467], ["O", 0.4871, 0.782, 0.7532], ["Pr", 0.879, 0.0369, 0.6505], ["O", 0.7309, 0.6447, 0.7376], ["O", 0.7203, 0.1849, 0.1222], ["Pr", 0.751, 0.7994, 0.1267], ["Pr", 0.3596, 0.8772, 0.1115], ["Si", 0.178, 0.8844, 0.6526], ["Pr", 0.3594, 0.5417, 0.3271], ["Pr", 0.9395, 0.5021, 0.0493], ["Pr", 0.3523, 0.2835, 0.002], ["N", 0.3404, 0.1802, 0.7973], ["N", 0.1456, 0.7788, 0.7481], ["N", 0.4095, 0.7241, 0.9788], ["Si", 0.8145, 0.7021, 0.4221], ["Pr", 0.3393, 0.6489, 0.6634], ["O", 0.7841, 0.2625, 0.4027], ["N", 0.2886, 0.9759, 0.6769], ["Si", 0.2556, 0.415, 0.5451], ["N", 0.7128, 0.7259, 0.3255], ["N", 0.1674, 0.8971, 0.0461], ["O", 0.7657, 0.9434, 0.9747], ["O", 0.6396, 0.6243, 0.1388], ["Pr", 0.0077, 0.3459, 0.6181], ["O", 0.6804, 0.0362, 0.5764], ["O", 0.3856, 0.9885, 0.9068], ["O", 0.4171, 0.4828, 0.0377], ["O", 0.7822, 0.8817, 0.7491], ["Si", 0.3979, 0.1957, 0.2557], ["O", 0.055, 0.4996, 0.236], ["O", 0.606, 0.947, 0.1604], ["Si", 0.1652, 0.4668, 0.8985], ["Si", 0.8456, 0.2527, 0.127], ["O", 0.9241, 0.6143, 0.3844], ["O", 0.2961, 0.6392, 0.1613], ["O", 0.1611, 0.5203, 0.5911], ["O", 0.4879, 0.7261, 0.2857], ["N", 0.3919, 0.4654, 0.5637]]}, "structure_after_r2scan": {"lattice_angstrom": [[11.73, 0.301, -0.304], [0.301, 11.44, 0.052], [-0.304, 0.052, 11.137]], "sites_fractional": [["O", 0.4378, 0.7337, 0.5218], ["Si", 0.9178, 0.1875, 0.3693], ["O", 0.8606, 0.2106, 0.6886], ["O", 0.7446, 0.5107, 0.9232], ["Pr", 0.6631, 0.9975, 0.3454], ["Pr", 0.1458, 0.0321, 0.8649], ["Pr", 0.0041, 0.6457, 0.6669], ["Pr", 0.6461, 0.3323, 0.4432], ["Pr", 0.2139, 0.0828, 0.4913], ["Pr", 0.0138, 0.9972, 0.1363], ["O", 0.0514, 0.2093, 0.4229], ["O", 0.6635, 0.4438, 0.6253], ["O", 0.0607, 0.5426, 0.8486], ["O", 0.8217, 0.5989, 0.5315], ["O", 0.1821, 0.8064, 0.5318], ["O", 0.5418, 0.3186, 0.9268], ["O", 0.4902, 0.0274, 0.6847], ["Pr", 0.4679, 0.3948, 0.7226], ["O", 0.213, 0.4097, 0.3929], ["O", 0.1135, 0.16, 0.0406], ["O", 0.8189, 0.4069, 0.1527], ["N", 0.9231, 0.2964, 0.9784], ["O", 0.4791, 0.5769, 0.8171], ["Pr", 0.7618, 0.3011, 0.8304], ["O", 0.6347, 0.7182, 0.9248], ["N", 0.1416, 0.3871, 0.0131], ["O", 0.9908, 0.7096, 0.1344], ["O", 0.254, 0.5868, 0.9351], ["N", 0.8716, 0.0613, 0.4278], ["N", 0.5725, 0.4962, 0.333], ["N", 0.9341, 0.194, 0.2164], ["O", 0.9668, 0.9255, 0.8867], ["Si", 0.3511, 0.6154, 0.0446], ["Si", 0.3843, 0.0258, 0.7793], ["Si", 0.6024, 0.6379, 0.3018], ["Si", 0.4993, 0.7056, 0.8784], ["O", 0.1258, 0.6926, 0.3435], ["N", 0.8905, 0.8232, 0.4922], ["O", 0.3654, 0.3224, 0.22], ["Si", 0.8438, 0.8629, 0.8827], ["O", 0.4285, 0.1206, 0.1303], ["Pr", 0.1343, 0.3077, 0.2401], ["Si", 0.5975, 0.1109, 0.6661], ["O", 0.5598, 0.2389, 0.6131], ["N", 0.0689, 0.9344, 0.3488], ["O", 0.0699, 0.989, 0.6349], ["O", 0.855, 0.9107, 0.2568], ["Si", 0.1694, 0.8243, 0.3806], ["Pr", 0.6224, 0.4409, 0.0913], ["O", 0.5104, 0.9148, 0.4261], ["Si", 0.0649, 0.272, 0.9539], ["Si", 0.4248, 0.8099, 0.3979], ["Pr", 0.608, 0.0655, 0.9965], ["N", 0.0935, 0.2436, 0.8068], ["O", 0.3028, 0.1435, 0.327], ["Si", 0.0234, 0.6378, 0.2609], ["Si", 0.9288, 0.9265, 0.3879], ["O", 0.5395, 0.1842, 0.3307], ["Pr", 0.6004, 0.8335, 0.6175], ["N", 0.2747, 0.3958, 0.8138], ["N", 0.2159, 0.2797, 0.6001], ["Si", 0.742, 0.6444, 0.8701], ["Si", 0.2284, 0.2667, 0.7537], ["O", 0.667, 0.1202, 0.7956], ["N", 0.2978, 0.8618, 0.3401], ["N", 0.8612, 0.7128, 0.9153], ["Si", 0.7632, 0.5332, 0.6422], ["Pr", 0.1159, 0.7472, 0.9721], ["O", 0.874, 0.468, 0.71], ["O", 0.4776, 0.7884, 0.76], ["Pr", 0.8693, 0.0164, 0.6459], ["O", 0.7148, 0.6442, 0.7219], ["O", 0.7294, 0.2232, 0.0623], ["Pr", 0.7548, 0.7848, 0.1336], ["Pr", 0.3713, 0.8954, 0.1193], ["Si", 0.1649, 0.8791, 0.6598], ["Pr", 0.3626, 0.5226, 0.3162], ["Pr", 0.9425, 0.5126, 0.0277], ["Pr", 0.3652, 0.2922, 0.0016], ["N", 0.3254, 0.1622, 0.8129], ["N", 0.138, 0.7718, 0.7555], ["N", 0.417, 0.7307, 0.9937], ["Si", 0.8229, 0.7086, 0.429], ["Pr", 0.3274, 0.6684, 0.6712], ["O", 0.8426, 0.2968, 0.4267], ["N", 0.2807, 0.9564, 0.6988], ["Si", 0.2299, 0.4203, 0.5393], ["N", 0.6881, 0.7356, 0.3755], ["N", 0.1803, 0.9191, 0.0441], ["O", 0.7758, 0.9325, 0.9873], ["O", 0.6432, 0.6307, 0.1624], ["Pr", 0.9944, 0.3201, 0.6063], ["O", 0.6691, 0.0322, 0.571], ["O", 0.4398, 0.9819, 0.9114], ["O", 0.4215, 0.4937, 0.0806], ["O", 0.7743, 0.8761, 0.7528], ["Si", 0.4125, 0.1884, 0.2595], ["O", 0.0474, 0.5035, 0.2222], ["O", 0.607, 0.9319, 0.1574], ["Si", 0.1803, 0.4728, 0.8952], ["Si", 0.853, 0.2731, 0.1102], ["O", 0.9017, 0.6473, 0.3266], ["O", 0.2727, 0.6547, 0.1534], ["O", 0.1151, 0.5002, 0.5858], ["O", 0.4745, 0.7166, 0.294], ["N", 0.353, 0.4902, 0.5622]]}, "run_times": ["r²SCAN and HSE06 on the channel's crystal in our DFT code (4 atoms): 11 s on 16 vCPUs (Intel Xeon).", "melt, quench and vibrations of the glass with PET-MAD, 6 runs (106 atoms): 2,339 to 2,824 s each on 4 vCPUs (AMD EPYC).", "r²SCAN relaxation of the glass in our DFT code, 6 runs (106 atoms): 173 to 941 s each on 16 vCPUs (AMD EPYC, Intel Xeon).", "levels of the glass in our DFT code, once with HSE06 and twice with dielectric-dependent PBE0, 6 runs (106 atoms): 170 to 222 s each on 16 vCPUs (AMD EPYC).", "melt and quench of the insulator on the channel with PET-MAD, 10 runs (287 atoms): 874 to 1,986 s each on 16 vCPUs (AMD EPYC, Intel Xeon).", "r²SCAN relaxation of the stack in our DFT code, 10 runs (377 atoms): 441 to 868 s each on 16 vCPUs (AMD EPYC)."]}